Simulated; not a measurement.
{"formula": "Ni2ZrAl", "space_group": "Fm-3m", "property": "a structure, formation energy and energy above competing phases from up to four learned potentials", "method": {"name": "a look by learned potentials, starting from the crystal as relaxed in r²SCAN", "program": "UPET 0.3.1; MACE 0.3.16; ASE 3.30", "run_in": "the learned potential PET-OMATPES", "as_run": ["Learned potentials relaxed the crystal again, with its symmetry kept, so the structure and all values here come from their relaxations and not from DFT's. They give no moments and no gap. This is PET-OMATPES's structure."], "in_general": "Up to four learned potentials, and not DFT, relax the crystal, its elements and its likeliest competing phases: PET-MAD 1.6 and PET-OMATPES, which learned r²SCAN, and PET-OMat and MACE-MPA-0, which learned PBE. The first that suits it gives the values. None has dispersion or tells magnetic orders apart. For nine in ten dense, nonmagnetic crystals, volume was within 1% of r²SCAN's, and energy above competing phases within 25 meV per atom. ASE relaxes each structure, and our own scripts compare their energies. A gas is taken as a solid, with a fixed correction to r²SCAN's gas in the potentials that learned that functional."}, "notes": ["potential | learned from | space group | volume (Å³ per atom) | formation energy (eV per atom) | height above the lowest mixture (meV per atom) | height above the formula's lowest other listed structure (meV per atom)", "Fixed settings of the potentials' relaxations of a crystal and its competing phases, unless a run says otherwise: BFGS moves the atoms and the cell together, in steps of up to 0.15 Å, until the forces are under 0.003 eV/Å or ten energies in a row lie within 0.04 meV per atom. It stops after 300 steps, or fewer in a cell of over 20 atoms, and has then settled only if its energy moved by under 2 meV per atom in the last fifth of those steps."], "structure": {"cell": {"a": 6.083}, "sites": [["Ni", "8c", 0.25, 0.25, 0.25], ["Zr", "4a", 0, 0, 0], ["Al", "4b", 0.5, 0.5, 0.5]], "relaxed_in": "r²SCAN", "starting_structure": "a calculated one from the Materials Project"}, "values": {"volume_in_a_learned_potential_at_its_own_relaxed_structure_in_Å³_per_atom": 14.05, "formation_energy_in_a_learned_potential_at_its_own_relaxed_structures_in_eV_per_atom": -0.608, "energy_above_competing_phases_in_a_learned_potential_at_its_own_relaxed_structures_in_meV_per_atom": 33}, "notes_on_the_results": {"notes": ["Learned potentials relaxed the crystal again, with its symmetry kept, so the structure and all values here come from their relaxations and not from DFT's. They give no moments and no gap. This is PET-OMATPES's structure.", "Relaxed Ni₂ZrAl: space group Fm-3m, 4 atoms in the primitive cell, 14.05 Å³ per atom, 6.96 g/cm³", "{\"group\": \"Fm-3m\", \"cell\": {\"a\": 6.081}, \"sites\": [[\"Ni\", \"8c\", 0.25, 0.25, 0.25], [\"Zr\", \"4a\", 0, 0, 0], [\"Al\", \"4b\", 0.5, 0.5, 0.5]]}", "Neighbours: Ni has 4 Al at 2.63 Å, 4 Zr at 2.63 Å and 6 Ni at 3.04 Å. Zr has 8 Ni at 2.63 Å and 6 Al at 3.04 Å. Al has 8 Ni at 2.63 Å and 6 Zr at 3.04 Å.", "PET-OMATPES | r²SCAN | Fm-3m | 14.05 | −0.608 | 13 | 33", "PET-OMat | PBE | Fm-3m | 14.27 | −0.619 | −1 | 22", "MACE-MPA-0 | PBE | Fm-3m | 14.39 | −0.593 | 26 | 45", "Each potential's energies are on its own scale. It relaxed the elements too, and the listed phases that were likeliest to compete: 16 compounds of other formulas and one other structure of this formula. In PET-OMATPES the energy above these competing phases is 33 meV per atom, which is the height above the lowest other listed structure.", "PET-MAD is left out, since it learned from calculations without spin. Given the above, the following numbers count as no result, and can be far off. PET-MAD gave a volume of 14.08 Å³ per atom, a formation energy of −0.666 eV per atom, a height of 14 meV per atom above the lowest mixture and a height of 49 meV per atom above the formula's lowest other listed structure.", "In PET-OMATPES, the lowest mixture is 72% Zr₆Ni₁₆Al₇ (from Alexandria, space group Fm-3m), 22% ZrNiAl (from the Materials Project, space group P-62m) and 5% ZrNi (from the Materials Project, space group Cmcm), by atoms. In PET-OMat, it is 72% Zr₆Ni₁₆Al₇ (from Alexandria, space group Fm-3m), 22% ZrNiAl (structure by analogy, space group P-62c) and 5% ZrNi (from the Materials Project, space group Cmcm), by atoms. In MACE-MPA-0 and PET-MAD, it is 56% Zr₆Ni₁₆Al₇ (from Alexandria, space group Fm-3m), 23% ZrNiAl (from the Materials Project, space group P-62m) and 21% Zr₃Ni₆Al₂ (from Alexandria, space group Im-3m), by atoms. In each potential, the formula's lowest other listed structure is Ni₂ZrAl (from OQMD, space group P6_3/mmc).", "Relaxing the crystal took 2 steps in PET-OMATPES (from PET-OMat's result), 2 steps in PET-OMat and 3 steps in MACE-MPA-0."]}, "run_times": {"this_calculation": ["The learned potentials MACE-MPA-0, PET-MAD, PET-OMat and PET-OMATPES, relaxation in each, 23 runs: from 15 s (4 atoms) to 83 s (68 atoms) on 4 vCPUs, summing to 10 min."]}}